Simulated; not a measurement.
{"material": "Ti₃Rh₅ on GaN(0001)", "family": "contacts to nitride semiconductors", "design": {"semiconductor": "GaN", "face": "(0001)", "contact": "Ti3Rh5"}, "name": "Ti₃Rh₅ on GaN(0001)", "semiconductor": "GaN", "semiconductor_face": "(0001)", "contact": "Ti3Rh5", "contact_structure": "relaxed from COD 1523696", "contact_space_group": "Pbam", "spin": "none, so any magnetic order is left out", "terminating_element": null, "segregated_element": null, "method": "Periodic cells of alternating semiconductor and contact, each with two interfaces and its own orientation of the contact, which takes the strain. The learned potential PET-MAD chose each cell's endings and arrangement. Our DFT code then relaxed all but the semiconductor's middle in r²SCAN (PAW, 480 eV). A barrier joins r²SCAN's Fermi level to the bulk's HSE06 band edges through the electrostatic potential in that middle, with spin–orbit coupling in the valence edge. It is the named face's, and the interface energy is the mean of that face's and the opposite one's. The interface energy is against the bulk semiconductor and the strained contact, whose strain energy is the learned potential's, at the chemical potentials given, which are in the middle of any range that is left free, and against the pure element for any added atoms. That with no reservoir has each cell at the potentials that favour it least, of those that the two crystals allow. A relaxation has settled once its forces are under 0.12 eV/Å and the next step promises under 0.03 eV, or once they are under 0.35 eV/Å and two steps have gained under 0.03 eV.", "check_against_measurements": {"summary": "This method failed its comparison with measurements on such contacts. Against published electron barriers of 13 contacts on GaN and AlN, it was 1.16 eV off (root mean square), though studies of n-type and p-type layers differ by more than that among themselves. Within one study, the difference between two contacts was 1.00 eV off, which is worse than the 0.42 eV of predicting none. AlGaN₂, BN, most compounds and interface energies are unchecked. That comparison came before the search was made to favour stoichiometric faces, and a rerun of most of its cases was still worse than predicting none. The calculated gaps of GaN and AlN are 3.15 and 5.61 eV, against a measured 3.43 (Liu et al., MRS Proceedings) and 6.02 (Physical Review B 82, 075208, 2010). So these values are this method's, and aren't known to be a real contact's.", "properties": {}}, "notes": ["on this polar face the barrier is rough, as the potential's slope in the semiconductor's middle is followed in a straight line to the face", "every interface is clean and at 0 K; the search lets the outer 3 to 4 Å of each crystal mix, which for a reactive metal can take up most or all of the contact, as that may be only 11 Å thick", "the search is short and can miss the lowest arrangement, and the barriers have no image lowering or band bending", "the k-mesh is shifted to leave out the zone's centre, so states at a band's very edge aren't sampled; a negative barrier means that the Fermi level lies in the band, and its size is rough", "VASP supplied the band edges' small steps from the k-mesh to the true extrema, and the spin–orbit shift", "in choosing the cells, any more or less N than a stoichiometric face has was priced at whichever end of the semiconductor's range of chemical potentials favours it least", "the search could add or remove outer atoms, so the element that meets the contact needn't be the one that usually ends this face"], "caution": "Some of these results are doubtful; see the notes after them.", "electron_barrier_eV": -0.07, "hole_barrier_eV": 3.23, "hse06_band_gap_eV": 3.15, "interface_energy_J_per_m2": 2.08, "interface_energy_with_no_reservoir_J_per_m2": 2.72, "values_are": "means over the cells", "cells_without_a_result": 0, "barrier_standard_error_eV": 0.27, "barrier_standard_error_is": "from the 0.27 eV by which such a contact's cells usually scatter", "chemical_potentials_against_the_elements_eV": {"Ga": -0.65, "N": -0.65, "Ti": -1.12, "Rh": -0.67}, "cells": [{"contact_face": "(010)", "contact_strains_percent": [3.5, 2.9], "area_angstrom2": 70.4, "formula": "Ga72N72Rh55Ti38", "electron_barrier_eV": -0.07, "hole_barrier_eV": 3.23, "interface_energy_J_per_m2": 2.08, "rough_electron_barrier_at_the_opposite_face_eV": 0.76, "depth_of_the_deepest_atom_whose_bonding_differs_from_the_bulks_angstrom": 5.2, "k_mesh": [6, 2, 1], "largest_force_eV_per_angstrom": 0.11, "relaxation_settled": true, "thickest_mixed_layer_angstrom": 2.0, "contact_atoms": 93, "contact_atoms_over_3.6_angstrom_from_the_semiconductors": 71, "structure_from_the_learned_potential": {"lattice_angstrom": [[0.0, 5.523, 0.0], [-12.754, 0.0, 0.0], [2.936, 2.518, 43.836]], "species": ["Ti", "Ti", "Ti", "Rh", "Rh", "Rh", "Ti", "Rh", "Ti", "Rh", "Rh", "Rh", "Ti", "Rh", "Rh", "Ti", "Ti", "Ti", "Ti", "N", "N", "N", "N", "N", "N", "N", "N", "Ga", "Ga", "Ga", "Ga", "Ga", "Ga", "Ga", "Ga", "N", "N", "N", "N", "N", "N", "N", "N", "Ga", "Ga", "Ga", "Ga", "Ga", "Ga", "Ga", "Ga", "N", "N", "N", "N", "N", "N", "N", "N", "Ga", "Ga", "Ga", "Ga", "Ga", "Ga", "Ga", "Ga", "N", "N", "N", "N", "N", "N", "N", "N", "Ga", "Ga", "Ga", "Ga", "Ga", "Ga", "Ga", "Ga", "N", "N", "N", "N", "N", "N", "N", "N", "Ga", "Ga", "Ga", "Ga", "Ga", "Ga", "Ga", "Ga", "N", "N", "N", "N", "N", "N", "N", "N", "Ga", "Ga", "Ga", "Ga", "Ga", "Ga", "Ga", "Ga", "N", "N", "N", "N", "N", "N", "N", "N", "Ga", "Ga", "Ga", "Ga", "Ga", "Ga", "Ga", "Ga", "Ga", "N", "N", "Ga", "Ga", "N", "N", "N", "Ga", "N", "Ga", "N", "Ga", "Ga", "Ga", "N", "N", "N", "Ga", "N", "Ga", "N", "Ti", "N", "Ga", "Ga", "Ga", "N", "N", "Ga", "N", "Ga", "Rh", "Ga", "Ti", "Ti", "Ti", "Rh", "Rh", "Rh", "Rh", "Ti", "Ti", "Ti", "Rh", "Rh", "Rh", "Rh", "Rh", "Ti", "Ti", "Ti", "Rh", "Rh", "Rh", "Rh", "Rh", "Rh", "Ti", "Ti", "Ti", "Rh", "Rh", "Rh", "Ti", "Ti", "Ti", "Rh", "Rh", "Rh", "Rh", "Rh", "Rh", "Ti", "Ti", "Ti", "Rh", "Rh", "Rh", "Rh", "Rh", "Rh", "Ti", "Ti", "Ti", "Rh", "Rh", "Rh", "Ti", "Ti", "Ti", "Rh", "Rh", "Rh", "Rh", "Rh", "Rh", "Ti", "Ti", "Ti", "Rh", "Rh", "Rh", "Rh", "Rh", "Rh"], "cartesian_positions_angstrom": [[-6.244, 3.792, -15.404], [-1.847, 3.744, -15.427], [-10.339, 3.738, -15.352], [-1.835, 0.823, -15.153], [-10.284, 0.947, -15.06], [-6.404, 1.041, -14.886], [-4.059, 1.773, -14.351], [-4.0, 4.646, -14.145], [-12.534, 1.694, -14.056], [-12.496, 4.574, -14.021], [-8.293, 4.82, -13.923], [-1.922, 2.669, -13.029], [-7.97, 2.571, -12.889], [-10.564, 2.684, -12.91], [-5.495, 2.764, -12.724], [-6.118, 5.301, -12.689], [-10.145, 0.036, -12.633], [-2.418, 5.506, -12.629], [-12.695, 3.795, -11.743], [-7.98, 2.753, -10.828], [-6.354, -0.003, -10.739], [-3.121, 0.008, -10.734], [-9.608, 0.009, -10.694], [-1.491, 2.802, -10.727], [-11.238, 2.81, -10.7], [-4.791, 2.781, -10.694], [-12.75, 5.393, -10.605], [-3.188, 1.88, -10.165], [-7.966, 4.595, -10.154], [-9.563, 1.873, -10.129], [-6.376, 1.853, -10.105], [-4.746, 4.6, -10.089], [-0.006, 1.7, -10.001], [-1.669, 4.595, -9.87], [-11.066, 4.617, -9.853], [-7.97, 4.605, -8.184], [-3.175, 1.85, -8.172], [-9.569, 1.852, -8.162], [-6.386, 1.848, -8.15], [-4.771, 4.62, -8.141], [-12.75, 1.815, -8.083], [-1.605, 4.596, -7.998], [-11.142, 4.597, -7.987], [-4.782, 2.768, -7.502], [-6.378, 0.007, -7.501], [-7.967, 2.775, -7.492], [-9.514, 0.023, -7.448], [-3.221, 0.033, -7.439], [-1.61, 2.73, -7.426], [-11.143, 2.729, -7.423], [-12.753, 5.515, -7.38], [-9.548, 0.007, -5.515], [-11.155, 2.751, -5.497], [-6.378, 0.001, -5.546], [-7.97, 2.767, -5.541], [-3.198, 0.008, -5.508], [-4.782, 2.763, -5.544], [0.002, -0.003, -5.471], [-1.596, 2.752, -5.499], [-11.143, 4.602, -4.858], [0.001, 1.843, -4.845], [-7.958, 4.602, -4.866], [-9.55, 1.844, -4.857], [-4.792, 4.6, -4.871], [-6.375, 1.842, -4.88], [-1.606, 4.601, -4.856], [-3.201, 1.845, -4.857], [-11.16, 4.602, -2.917], [0.0, 1.841, -2.917], [-7.971, 4.602, -2.917], [-9.565, 1.841, -2.917], [-4.783, 4.602, -2.917], [-6.377, 1.841, -2.917], [-1.594, 4.602, -2.917], [-3.188, 1.841, -2.917], [-9.565, 0.0, -2.277], [-11.16, 2.761, -2.277], [-6.377, 0.0, -2.277], [-7.971, 2.761, -2.277], [-3.188, 0.0, -2.277], [-4.783, 2.761, -2.277], [0.0, 0.0, -2.277], [-1.594, 2.761, -2.277], [-9.565, 0.0, -0.32], [-11.16, 2.761, -0.32], [-6.377, 0.0, -0.32], [-7.971, 2.761, -0.32], [-3.188, 0.0, -0.32], [-4.783, 2.761, -0.32], [0.0, 0.0, -0.32], [-1.594, 2.761, -0.32], [-11.16, 4.602, 0.32], [0.0, 1.841, 0.32], [-7.971, 4.602, 0.32], [-9.565, 1.841, 0.32], [-4.783, 4.602, 0.32], [-6.377, 1.841, 0.32], [-1.594, 4.602, 0.32], [-3.188, 1.841, 0.32], [-11.16, 4.602, 2.277], [0.0, 1.841, 2.277], [-7.971, 4.602, 2.277], [-9.565, 1.841, 2.277], [-4.783, 4.602, 2.277], [-6.377, 1.841, 2.277], [-1.594, 4.602, 2.277], [-3.188, 1.841, 2.277], [-9.565, 0.0, 2.917], [-11.16, 2.761, 2.917], [-6.377, 0.0, 2.917], [-7.971, 2.761, 2.917], [-3.188, 0.0, 2.917], [-4.783, 2.761, 2.917], [0.0, 0.0, 2.917], [-1.594, 2.761, 2.917], [-9.575, -0.017, 4.888], [-11.174, 2.733, 4.892], [-6.394, 0.029, 4.853], [-7.969, 2.743, 4.879], [-3.158, 0.041, 4.872], [-4.77, 2.797, 4.898], [-0.009, -0.012, 4.927], [-1.604, 2.75, 4.898], [-11.154, 4.569, 5.479], [-0.024, 1.846, 5.524], [-7.966, 4.582, 5.455], [-9.56, 1.828, 5.507], [-4.779, 4.656, 5.546], [-6.351, 1.869, 5.513], [-1.618, 4.571, 5.479], [-3.203, 1.874, 5.568], [-6.136, 5.316, 7.67], [-6.324, 1.753, 7.515], [-9.561, 1.795, 7.467], [-0.068, 5.445, 7.818], [-3.45, 5.322, 7.72], [-0.058, 1.791, 7.551], [-3.212, 1.767, 7.594], [-1.685, 4.488, 7.555], [-9.515, -0.075, 8.015], [-7.885, 4.515, 7.434], [-7.932, 2.674, 8.118], [-11.191, 4.53, 7.475], [-11.172, 2.678, 8.136], [-4.796, 2.493, 8.479], [-1.637, 2.665, 8.372], [-4.808, 4.428, 8.928], [-4.8, 1.689, 10.233], [-7.988, 2.709, 10.067], [-10.998, 4.428, 10.84], [-11.188, 2.668, 10.064], [-8.219, 4.45, 10.895], [-9.584, 5.413, 9.911], [-4.813, 5.316, 10.598], [-1.552, 2.67, 10.365], [-9.593, 1.737, 10.672], [-6.604, 1.923, 11.183], [-12.64, 1.863, 11.176], [-12.636, 5.393, 11.207], [-6.646, 5.462, 11.387], [-3.094, 1.912, 11.333], [-3.031, 5.429, 11.444], [-1.442, 4.254, 11.621], [-9.618, 5.947, 12.693], [-5.264, 3.458, 12.66], [-11.972, 5.381, 13.142], [-7.261, 5.405, 13.289], [-3.266, 5.38, 13.365], [-11.645, 2.678, 13.464], [-7.447, 2.638, 13.615], [-3.203, 2.691, 13.712], [-1.111, 4.544, 14.536], [-9.624, 1.658, 14.759], [-1.038, 1.822, 14.532], [-5.323, 1.715, 14.835], [-5.342, 4.549, 14.854], [-9.573, 4.285, 14.828], [-11.767, 0.723, 15.725], [-7.479, 0.74, 15.83], [-3.131, 0.746, 15.82], [-11.714, 3.652, 16.069], [-7.517, 3.628, 16.155], [-3.141, 3.66, 16.196], [-1.047, 2.388, 16.972], [-5.303, 2.477, 17.086], [-9.616, 2.407, 17.094], [-1.069, 5.139, 17.37], [-5.316, 5.246, 17.485], [-9.605, 5.187, 17.411], [-11.717, 0.869, 18.296], [-3.183, 0.882, 18.348], [-7.469, 0.88, 18.358], [-11.721, 3.456, 18.668], [-3.177, 3.464, 18.713], [-7.45, 3.461, 18.711], [-1.067, 4.433, 19.753], [-5.323, 4.439, 19.788], [-9.59, 4.422, 19.75], [-1.066, 1.666, 19.748], [-5.321, 1.678, 19.778], [-9.59, 1.663, 19.768], [-11.704, 5.399, 20.812], [-3.191, 5.403, 20.835], [-7.461, 5.398, 20.833], [-11.708, 2.461, 21.172], [-3.192, 2.464, 21.201], [-7.454, 2.463, 21.194], [-1.072, 3.667, 22.09], [-5.323, 3.665, 22.116], [-9.581, 3.655, 22.087], [-1.079, 0.912, 22.468], [-5.326, 0.906, 22.474], [-9.574, 0.896, 22.461], [-11.702, 5.225, 23.364], [-3.209, 5.22, 23.385], [-7.44, 5.217, 23.387], [-11.703, 2.635, 23.726], [-3.201, 2.643, 23.748], [-7.44, 2.636, 23.744], [-1.083, 1.672, 24.803], [-5.33, 1.666, 24.81], [-9.555, 1.667, 24.786], [-1.082, 4.43, 24.779], [-5.327, 4.435, 24.824], [-9.56, 4.429, 24.778], [-11.663, 0.691, 25.833], [-3.239, 0.707, 25.879], [-7.437, 0.673, 25.886], [-11.682, 3.617, 26.184], [-3.243, 3.636, 26.285], [-7.443, 3.606, 26.253], [-1.155, 2.525, 27.111], [-5.313, 2.34, 27.202], [-9.519, 2.356, 27.129], [-1.086, 5.293, 27.364], [-5.333, 5.088, 27.59], [-9.56, 5.112, 27.492]]}, "structure_relaxed_in_r2scan": {"lattice_angstrom": [[0.0, 5.523, 0.0], [-12.754, 0.0, 0.0], [2.909, 2.438, 43.838]], "species": ["Ti", "Ti", "Ti", "Rh", "Rh", "Rh", "Ti", "Rh", "Ti", "Rh", "Rh", "Rh", "Ti", "Rh", "Rh", "Ti", "Ti", "Ti", "Ti", "N", "N", "N", "N", "N", "N", "N", "N", "Ga", "Ga", "Ga", "Ga", "Ga", "Ga", "Ga", "Ga", "N", "N", "N", "N", "N", "N", "N", "N", "Ga", "Ga", "Ga", "Ga", "Ga", "Ga", "Ga", "Ga", "N", "N", "N", "N", "N", "N", "N", "N", "Ga", "Ga", "Ga", "Ga", "Ga", "Ga", "Ga", "Ga", "N", "N", "N", "N", "N", "N", "N", "N", "Ga", "Ga", "Ga", "Ga", "Ga", "Ga", "Ga", "Ga", "N", "N", "N", "N", "N", "N", "N", "N", "Ga", "Ga", "Ga", "Ga", "Ga", "Ga", "Ga", "Ga", "N", "N", "N", "N", "N", "N", "N", "N", "Ga", "Ga", "Ga", "Ga", "Ga", "Ga", "Ga", "Ga", "N", "N", "N", "N", "N", "N", "N", "N", "Ga", "Ga", "Ga", "Ga", "Ga", "Ga", "Ga", "Ga", "Ga", "N", "N", "Ga", "Ga", "N", "N", "N", "Ga", "N", "Ga", "N", "Ga", "Ga", "Ga", "N", "N", "N", "Ga", "N", "Ga", "N", "Ti", "N", "Ga", "Ga", "Ga", "N", "N", "Ga", "N", "Ga", "Rh", "Ga", "Ti", "Ti", "Ti", "Rh", "Rh", "Rh", "Rh", "Ti", "Ti", "Ti", "Rh", "Rh", "Rh", "Rh", "Rh", "Ti", "Ti", "Ti", "Rh", "Rh", "Rh", "Rh", "Rh", "Rh", "Ti", "Ti", "Ti", "Rh", "Rh", "Rh", "Ti", "Ti", "Ti", "Rh", "Rh", "Rh", "Rh", "Rh", "Rh", "Ti", "Ti", "Ti", "Rh", "Rh", "Rh", "Rh", "Rh", "Rh", "Ti", "Ti", "Ti", "Rh", "Rh", "Rh", "Ti", "Ti", "Ti", "Rh", "Rh", "Rh", "Rh", "Rh", "Rh", "Ti", "Ti", "Ti", "Rh", "Rh", "Rh", "Rh", "Rh", "Rh"], "cartesian_positions_angstrom": [[-6.234, 3.819, -15.385], [-1.828, 3.796, -15.486], [-10.234, 3.797, -15.349], [-1.793, 0.826, -15.149], [-10.207, 0.994, -15.056], [-6.304, 1.034, -15.031], [-4.0, 1.826, -14.367], [-4.033, 4.712, -14.124], [-12.481, 1.747, -14.106], [-12.436, 4.616, -14.071], [-8.204, 4.961, -13.901], [-1.864, 2.858, -13.07], [-7.982, 2.62, -12.912], [-10.612, 2.725, -12.875], [-5.53, 2.67, -12.791], [-6.109, 5.56, -12.672], [-10.063, 0.099, -12.626], [-2.463, 5.523, -12.632], [-12.692, 3.844, -11.817], [-7.994, 2.757, -10.823], [-6.34, -0.005, -10.711], [-3.112, 0.008, -10.728], [-9.624, 0.004, -10.673], [-1.504, 2.795, -10.679], [-11.247, 2.807, -10.666], [-4.801, 2.774, -10.702], [-12.755, 5.408, -10.579], [-3.19, 1.885, -10.183], [-7.968, 4.597, -10.19], [-9.582, 1.878, -10.148], [-6.381, 1.861, -10.13], [-4.736, 4.589, -10.12], [-0.017, 1.727, -10.01], [-1.656, 4.584, -9.882], [-11.092, 4.61, -9.863], [-7.974, 4.598, -8.174], [-3.186, 1.843, -8.153], [-9.571, 1.846, -8.146], [-6.394, 1.842, -8.137], [-4.773, 4.611, -8.135], [-12.754, 1.816, -8.062], [-1.609, 4.595, -7.988], [-11.148, 4.595, -7.978], [-4.79, 2.761, -7.518], [-6.382, -0.001, -7.522], [-7.972, 2.77, -7.504], [-9.518, 0.016, -7.464], [-3.225, 0.026, -7.451], [-1.616, 2.727, -7.44], [-11.147, 2.726, -7.434], [-12.758, 5.514, -7.394], [-9.552, 0.004, -5.507], [-11.157, 2.749, -5.488], [-6.38, -0.002, -5.54], [-7.973, 2.764, -5.53], [-3.2, 0.004, -5.498], [-4.786, 2.761, -5.535], [-0.001, -0.007, -5.463], [-1.6, 2.75, -5.49], [-11.146, 4.599, -4.871], [-0.003, 1.84, -4.858], [-7.96, 4.6, -4.88], [-9.553, 1.841, -4.87], [-4.795, 4.598, -4.885], [-6.378, 1.838, -4.894], [-1.608, 4.598, -4.869], [-3.204, 1.843, -4.87], [-11.16, 4.602, -2.917], [0.0, 1.841, -2.917], [-7.971, 4.602, -2.917], [-9.565, 1.841, -2.917], [-4.783, 4.602, -2.917], [-6.377, 1.841, -2.917], [-1.594, 4.602, -2.917], [-3.188, 1.841, -2.917], [-9.565, 0.0, -2.277], [-11.16, 2.761, -2.277], [-6.377, 0.0, -2.277], [-7.971, 2.761, -2.277], [-3.188, 0.0, -2.277], [-4.783, 2.761, -2.277], [0.0, 0.0, -2.277], [-1.594, 2.761, -2.277], [-9.565, 0.0, -0.32], [-11.16, 2.761, -0.32], [-6.377, 0.0, -0.32], [-7.971, 2.761, -0.32], [-3.188, 0.0, -0.32], [-4.783, 2.761, -0.32], [0.0, 0.0, -0.32], [-1.594, 2.761, -0.32], [-11.16, 4.602, 0.32], [0.0, 1.841, 0.32], [-7.971, 4.602, 0.32], [-9.565, 1.841, 0.32], [-4.783, 4.602, 0.32], [-6.377, 1.841, 0.32], [-1.594, 4.602, 0.32], [-3.188, 1.841, 0.32], [-11.16, 4.602, 2.277], [0.0, 1.841, 2.277], [-7.971, 4.602, 2.277], [-9.565, 1.841, 2.277], [-4.783, 4.602, 2.277], [-6.377, 1.841, 2.277], [-1.594, 4.602, 2.277], [-3.188, 1.841, 2.277], [-9.565, 0.0, 2.917], [-11.16, 2.761, 2.917], [-6.377, 0.0, 2.917], [-7.971, 2.761, 2.917], [-3.188, 0.0, 2.917], [-4.783, 2.761, 2.917], [0.0, 0.0, 2.917], [-1.594, 2.761, 2.917], [-9.578, -0.025, 4.876], [-11.178, 2.731, 4.881], [-6.396, 0.027, 4.848], [-7.971, 2.74, 4.866], [-3.149, 0.039, 4.861], [-4.775, 2.797, 4.896], [-0.011, -0.011, 4.902], [-1.602, 2.752, 4.895], [-11.168, 4.569, 5.49], [-0.024, 1.834, 5.54], [-7.969, 4.576, 5.462], [-9.564, 1.824, 5.504], [-4.771, 4.665, 5.551], [-6.36, 1.866, 5.525], [-1.606, 4.575, 5.5], [-3.203, 1.873, 5.57], [-6.191, 5.336, 7.736], [-6.345, 1.751, 7.509], [-9.566, 1.789, 7.438], [-0.056, 5.448, 7.932], [-3.424, 5.339, 7.76], [-0.062, 1.782, 7.539], [-3.218, 1.766, 7.574], [-1.677, 4.499, 7.546], [-9.532, -0.076, 8.024], [-7.896, 4.504, 7.421], [-7.965, 2.669, 8.156], [-11.206, 4.528, 7.455], [-11.167, 2.675, 8.145], [-4.806, 2.488, 8.491], [-1.634, 2.669, 8.372], [-4.812, 4.436, 8.864], [-4.83, 1.711, 10.224], [-8.033, 2.698, 10.077], [-11.009, 4.416, 10.83], [-11.179, 2.657, 10.042], [-8.264, 4.437, 10.935], [-9.595, 5.398, 9.883], [-4.817, 5.301, 10.593], [-1.575, 2.693, 10.325], [-9.625, 1.683, 10.749], [-6.609, 1.936, 11.16], [-12.659, 1.898, 11.142], [-12.682, 5.406, 11.044], [-6.652, 5.46, 11.291], [-3.117, 1.943, 11.311], [-3.046, 5.452, 11.393], [-1.47, 4.268, 11.604], [-9.649, 5.843, 12.732], [-5.227, 3.464, 12.629], [-12.053, 5.448, 13.019], [-7.209, 5.479, 13.203], [-3.238, 5.452, 13.335], [-11.659, 2.642, 13.401], [-7.374, 2.578, 13.564], [-3.162, 2.721, 13.674], [-1.1, 4.634, 14.469], [-9.602, 1.667, 14.747], [-0.993, 1.902, 14.537], [-5.304, 1.73, 14.831], [-5.298, 4.579, 14.801], [-9.566, 4.246, 14.814], [-11.737, 0.681, 15.682], [-7.468, 0.676, 15.796], [-3.113, 0.736, 15.794], [-11.684, 3.657, 16.078], [-7.49, 3.619, 16.148], [-3.126, 3.661, 16.187], [-1.025, 2.352, 16.942], [-5.284, 2.459, 17.053], [-9.594, 2.349, 17.065], [-1.053, 5.091, 17.319], [-5.285, 5.22, 17.447], [-9.601, 5.136, 17.367], [-11.705, 0.834, 18.265], [-3.15, 0.865, 18.321], [-7.452, 0.859, 18.314], [-11.702, 3.419, 18.623], [-3.16, 3.455, 18.672], [-7.426, 3.424, 18.668], [-1.045, 4.446, 19.738], [-5.305, 4.46, 19.772], [-9.569, 4.428, 19.722], [-1.041, 1.684, 19.722], [-5.303, 1.681, 19.737], [-9.58, 1.678, 19.741], [-11.681, 5.452, 20.8], [-3.17, 5.472, 20.817], [-7.449, 5.463, 20.811], [-11.693, 2.513, 21.176], [-3.166, 2.517, 21.188], [-7.445, 2.51, 21.186], [-1.056, 3.748, 22.077], [-5.305, 3.733, 22.091], [-9.567, 3.742, 22.073], [-1.055, 0.988, 22.439], [-5.312, 0.99, 22.435], [-9.562, 0.982, 22.436], [-11.681, 5.269, 23.336], [-3.198, 5.28, 23.347], [-7.431, 5.283, 23.355], [-11.69, 2.703, 23.712], [-3.183, 2.702, 23.718], [-7.433, 2.701, 23.711], [-1.069, 1.653, 24.79], [-5.32, 1.697, 24.787], [-9.538, 1.685, 24.773], [-1.073, 4.418, 24.771], [-5.325, 4.489, 24.759], [-9.536, 4.429, 24.789], [-11.65, 0.633, 25.822], [-3.243, 0.659, 25.866], [-7.409, 0.646, 25.892], [-11.684, 3.586, 26.203], [-3.234, 3.604, 26.243], [-7.404, 3.584, 26.245], [-1.145, 2.452, 27.098], [-5.307, 2.244, 27.202], [-9.493, 2.329, 27.113], [-1.097, 5.239, 27.374], [-5.31, 4.972, 27.546], [-9.508, 5.087, 27.485]]}}], "notes_on_the_results": {"notes": ["in cell 1 one or more of the contact's atoms have at least four N neighbours, as in their nitride, which the mixed layer's thickness can miss; the barrier is that of this reacted interface", "at electron barriers under 0.29 eV the Fermi level is inside r²SCAN's own conduction band, whose electrons may hold the barrier up", "in its cell the two crystals have mixed, so the interface isn't abrupt: the barrier there is that of the mixed layer found, and not of the contact's own crystal and face, and the interface energy includes the heat of that reaction, as far as this thin cell and short search let it go", "the search could add or remove atoms at the chemical potentials given, as if from a reservoir, and the interface energy includes what that gained; had the two crystals been their only source, with pure elements left over, the same cells would give 2.72 J/m², or less if those elements reacted in turn"]}, "run_times": ["structure search with the learned potential PET-MAD (237 atoms): 861 s on 16 vCPUs (Intel Xeon).", "r²SCAN relaxation in our DFT code (237 atoms): 682 s on 16 vCPUs (AMD EPYC).", "r²SCAN single point in our DFT code (237 atoms): 1,733 s on 60 vCPUs (Intel Xeon)."]}